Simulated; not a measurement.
{"formula": "C5H5NCl2", "space_group": "P2_1/m", "property": "orbital make-up of the electronic states", "method": {"name": "r²SCAN+rVV10, with Löwdin's projections of the states", "program": "our DFT code", "known_error": "In our tests on 61 crystals, our DFT code and VASP agreed within 0.05 eV on a centre and 1 point on a share nine times in ten, but another choice of orbitals often changes a share by 10 to 60% of itself, and typically moves a centre by 0.1 eV, or by 0.3 for an early metal's d and 0.7 for a metal's p."}, "notes": ["Our DFT code projects the states on free atoms' orbitals, made orthogonal by Löwdin's method, and our own script averages over energy, so counts and shares are approximate.", "A shell's centre is the mean energy of the middle 80% of its filled states, over all its element's atoms, and its marks are the means around their 10% and 90% points. Its count includes its share of the bonds, so a formally empty shell has one too.", "Energies are from the valence-band top, and states are counted down to −12 eV. A shell may have gaps between its marks, so its centre is a mean and needn't be a level. Weight in a distant band can pull a mark far out, and the centre too.", "The shares of the highest filled and the lowest empty state are means over any states that are degenerate with them. Those within 0.3 eV can differ, since a flatter band nearby can outweigh that state.", "The rest of the states lies in shells that aren't named, such as most elements' outer s, or in no orbital, as between the atoms.", "The remaining notes are on the crystal's structure and ground state.", "In a crystal of molecules, the gap in r²SCAN+rVV10 was typically 35 to 45% narrower than by G₀W₀ in our tests."], "caution": "Some of these results are doubtful; see the notes after them.", "values": {"filled_shells": {"C 2p": {"electrons_per_atom": 2.7, "centre_eV": -5.41, "lower_mark_eV": -10.1, "upper_mark_eV": -1.6}, "H 1s": {"electrons_per_atom": 0.6, "centre_eV": -6.34, "lower_mark_eV": -10.3, "upper_mark_eV": -4.1}, "N 2p": {"electrons_per_atom": 3.5, "centre_eV": -6.78, "lower_mark_eV": -11.3, "upper_mark_eV": -2.5}, "Cl 3p": {"electrons_per_atom": 5.4, "centre_eV": -1.52, "lower_mark_eV": -5.3, "upper_mark_eV": -0.1}}, "shares_within_0.3_eV_of_the_valence_band_top_percent": {"Cl 3p": 93, "C 2p": 4, "N 2p": 1, "the rest": 2}, "shares_within_0.3_eV_of_the_conduction_band_bottom_percent": {"C 2p": 69, "N 2p": 21, "Cl 3p": 5, "the rest": 4}, "shares_of_the_highest_filled_state_percent": {"Cl 3p": 95, "C 2p": 4, "the rest": 1}, "shares_of_the_lowest_empty_state_percent": {"C 2p": 72, "N 2p": 20, "Cl 3p": 4, "the rest": 5}}, "structure": {"cell": {"a": 4.457, "b": 7.875, "c": 8.745, "beta": 100.91}, "sites": [["C", "2e", 0.1865, 0.25, 0.1268], ["C", "4f", 0.0599, 0.6007, 0.6959], ["C", "4f", 0.1085, 0.0964, 0.1873], ["H", "2e", 0.7319, 0.25, 0.4486], ["H", "4f", 0.1392, 0.0132, 0.6457], ["H", "4f", 0.1783, 0.5244, 0.147], ["N", "2e", 0.857, 0.25, 0.3566], ["Cl", "2e", 0.3712, 0.25, 0.9707], ["Cl", "2e", 0.5256, 0.25, 0.6239]], "relaxed_in": "r²SCAN+rVV10", "starting_structure": "a measured one from the Crystallography Open Database"}, "ground_state": {"method": "r²SCAN+rVV10", "program": "our DFT code", "energy_above_hull_meV_per_atom": 236, "magnetic_order": "none"}, "notes_on_the_results": {"notes": ["What a shell has below the lowest energy that is counted, as in the 2s bands of N, O and F, is left out, so its count can be short. That limit may run through a band here, so the marks and centres of C 2p, H 1s and N 2p may depend on it."]}, "run_times": {"this_property": ["Our DFT code, r²SCAN+rVV10 single point with density of states (26 atoms, 72 k-points, 637-point k-mesh for the density of states): 30 s on 16 vCPUs (AMD EPYC)."]}}